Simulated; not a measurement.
{"formula": "V3PdC", "space_group": "C2/m", "property": "orbital make-up of the electronic states", "method": {"name": "r²SCAN, with Löwdin's projections of the states", "program": "our DFT code", "known_error": "In our tests on 61 crystals, our DFT code and VASP agreed within 0.05 eV on a centre and 1 point on a share nine times in ten, but another choice of orbitals often changes a share by 10 to 60% of itself, and typically moves a centre by 0.1 eV, or by 0.3 for an early metal's d and 0.7 for a metal's p."}, "notes": ["Our DFT code projects the states on free atoms' orbitals, made orthogonal by Löwdin's method, and our own script averages over energy, so counts and shares are approximate.", "A shell's centre is the mean energy of the middle 80% of its filled states, over all its element's atoms, and its marks are the means around their 10% and 90% points. Its count includes its share of the bonds, so a formally empty shell has one too.", "Energies are from the Fermi level, and states are counted down to −12 eV, or −17 for V 3d and C 2p. A shell may have gaps between its marks, so its centre is a mean and needn't be a level. Weight in a distant band can pull a mark far out, and the centre too.", "Densities of states are of both spins, and are converged to about 5%, except beside narrow peaks and in dips. Those at the Fermi level are averaged over about 0.1 eV, so beside a steep edge they take in its tail.", "The rest of the states lies in shells that aren't named, such as most elements' outer s, or in no orbital, as between the atoms. Most metals' empty p shells aren't projected on, so their neighbours' counts and shares take in part of that weight.", "The remaining notes are on the crystal's structure and ground state.", "r²SCAN can give a metal moments that are too large, or that the real one lacks, and can choose the wrong order."], "structure": {"cell": {"a": 8.937, "b": 3.982, "c": 7.806, "beta": 117.48}, "sites": [["V", "4i", 0.1296, 0, 0.1904], ["V", "4i", 0.1359, 0, 0.6754], ["V", "4i", 0.3671, 0, 0.0616], ["Pd", "4i", 0.3765, 0, 0.5622], ["C", "4i", 0.1166, 0, 0.9222]], "relaxed_in": "r²SCAN", "starting_structure": "a calculated one from the Alexandria database"}, "values": {"filled_shells": {"V 3d": {"electrons_per_atom": 3.8, "centre_eV": -2.14, "lower_mark_eV": -5.3, "upper_mark_eV": -0.4}, "Pd 4d": {"electrons_per_atom": 9.2, "centre_eV": -3.61, "lower_mark_eV": -4.8, "upper_mark_eV": -1.8}, "C 2p": {"electrons_per_atom": 3.3, "centre_eV": -4.58, "lower_mark_eV": -6.1, "upper_mark_eV": -2.7}}, "states_at_the_fermi_level_per_eV_per_atom": 0.76, "mean_states_per_eV_per_atom_in_ranges_from_the_fermi_level": {"−1.5 to 0 eV": 0.88, "−0.3 to 0 eV": 0.72, "0 to 0.3 eV": 0.75, "0 to 1.5 eV": 0.99}, "shares_at_the_fermi_level_percent": {"V 3d": 85, "Pd 4d": 7, "C 2p": 1, "the rest": 6}, "states_at_the_fermi_level_per_eV_per_atom_of_its_element": {"V 3d": 1.08, "Pd 4d": 0.25, "C 2p": 0.054}}, "ground_state": {"method": "r²SCAN", "program": "our DFT code", "energy_above_hull_meV_per_atom": 108, "magnetic_order": "antiferromagnetic"}, "notes_on_the_results": {"notes": ["Within 1.5 eV of the Fermi level the density of states, per eV and atom and averaged over about 0.1 eV, is highest (1.23) at the upper end of that range. Within 1.5 eV of the Fermi level it is lowest (0.70) at −0.20 eV."]}, "run_times": {"this_property": ["Our DFT code, r²SCAN single point with density of states (20 atoms, 225 k-points, 1,530-point k-mesh for the density of states, spin-polarised): 1.8 min on 16 vCPUs (AMD EPYC)."]}}